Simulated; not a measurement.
{"formula": "Mn3ReO6", "space_group": "P1", "property": "relaxed structure and formation energy", "method": {"name": "r²SCAN+U (U = 1.7 eV on Mn)", "program": "dft", "known_error": "On oxides and halides with a U in our tests, it missed measured formation enthalpies by 0.03 eV per atom and volumes by 1% on average. Its competing phases and elements may have used any of our builds. Put on one zero, their energies agreed within 0.13 meV per atom in nine of ten, but about one magnetic run in fifty ended in another state."}, "notes": ["A learned potential took the relaxation's first steps, and DFT finished it. No distortion of lower symmetry was looked for, except any that an order of spins or orbitals brings, so the crystal may be unstable against one.", "The values with spin–orbit coupling rest on a further run, with no atom moved and the spins started along c. All the others leave it out.", "The hull is built from a list of measured and predicted phases of these elements, in the same method. Most of those were relaxed by a learned potential and then loosely by DFT, which in a few left the potential's cell as it was.", "The energies of the metals with a U, and of O₂, F₂ and Cl₂, each have a shift that is fitted to measured formation enthalpies.", "A label such as Mn1 counts that element's sites, in the structure's order.", "The formation energy is relative to Mn's fitted energy, hcp Re and O₂'s fitted energy.", "The magnetic orders were compared without spin–orbit coupling, which is strong on Re, and can change which is lowest.", "r²SCAN+U can choose the wrong magnetic order, or give one to a crystal that really has none."], "caution": "Some of these results are doubtful; see the notes after them.", "structure": {"cell": {"a": 5.293, "b": 5.376, "c": 7.735, "alpha": 89.73, "beta": 89.6, "gamma": 89.87}, "sites": [["Mn", "1a", 0, 0, 0], ["Mn", "1a", 0.0014, 0.9137, 0.4862], ["Mn", "1a", 0.4803, 0.5047, 0.9852], ["Mn", "1a", 0.4841, 0.4125, 0.5009], ["Mn", "1a", 0.4945, 0.9624, 0.7403], ["Mn", "1a", 0.99, 0.4515, 0.2383], ["Re", "1a", 0.4999, 0.9465, 0.2339], ["Re", "1a", 0.9854, 0.4634, 0.7361], ["O", "1a", 0.1086, 0.5326, 0.4964], ["O", "1a", 0.1377, 0.7652, 0.798], ["O", "1a", 0.2, 0.7564, 0.1628], ["O", "1a", 0.3003, 0.2935, 0.79], ["O", "1a", 0.3326, 0.2321, 0.158], ["O", "1a", 0.379, 0.0272, 0.4677], ["O", "1a", 0.6216, 0.8838, 0.9966], ["O", "1a", 0.6377, 0.6384, 0.3017], ["O", "1a", 0.6793, 0.6376, 0.675], ["O", "1a", 0.8176, 0.1036, 0.2835], ["O", "1a", 0.8358, 0.1697, 0.6568], ["O", "1a", 0.8666, 0.3875, 0.9677]], "relaxed_in": "r²SCAN+U (U = 1.7 eV on Mn)", "before_relaxation": {"source": "a calculated one from the Materials Project", "space_group": "P2_1/c", "cell": {"a": 5.359, "b": 5.454, "c": 9.489, "beta": 124.38}, "sites": [["Mn", "2a", 0, 0, 0], ["Mn", "4e", 0.2447, 0.0482, 0.7424], ["Re", "2d", 0.5, 0, 0.5], ["O", "4e", 0.1451, 0.0723, 0.2666], ["O", "4e", 0.2482, 0.6709, 0.0563], ["O", "4e", 0.4177, 0.2008, 0.0747]]}}, "values": {"formation_energy_eV_per_atom": -1.934, "energy_above_hull_meV_per_atom": 31, "band_gap_eV": 0.0, "states_at_fermi_level_per_eV_per_atom": 0.06, "unenhanced_sommerfeld_coefficient_mJ_per_K2_per_mol_of_atoms": 0.13, "density_g_per_cm3": 6.75, "volume_Å3_per_atom": 11.0, "magnetic_order": "ferrimagnetic", "kind_of_order_is_decided_in_this_method": false, "net_moment_μB_per_formula_unit": 1.0, "formation_energy_with_spin_orbit_eV_per_atom": -1.93, "band_gap_with_spin_orbit_eV": 0.0, "states_at_fermi_level_with_spin_orbit_per_eV_per_atom": 0.06, "dimensions_of_bonding": 3, "is_polar": true, "nearest_neighbours_Å": {"Re–O": 1.86, "Mn–O": 2.06}, "neighbours": {"Mn1": "7 O at 2.10 to 2.76 Å [1 more O at 2.94 Å]", "Mn2": "8 O (4 at 2.09 to 2.13 and 4 at 2.64 to 2.84 Å) [2 more O at 3.35 to 3.38 Å]", "Mn3": "8 O at 2.13 to 2.71 Å", "Mn4": "6 O (4 at 2.09 to 2.16 and 2 at 2.51 to 2.57 Å) [2 more O at 2.95 Å]", "Mn5 and Mn6": "6 O at 2.06 to 2.25 Å [MnO₆ octahedron, angles 83 to 99°]", "Re1 and Re2": "6 O at 1.86 to 2.00 Å [ReO₆ octahedron, angles 85 to 97°]", "O1, O6, O7 and O12": "1 Re at 1.94 to 2.00 Å and 3 Mn at 2.09 to 2.23 Å", "O2, O4, O8 and O9": "1 Re at 1.88 to 1.95 Å and 4 Mn (2 at 2.06 to 2.21 and 2 at 2.51 to 2.83 Å)", "O3": "1 Re at 1.97 Å and 4 Mn (2 at 2.06 to 2.10, 1 at 2.43 and 1 at 2.84 Å)", "O5": "1 Re at 1.86 Å and 3 Mn (1 at 2.13, 1 at 2.25 and 1 at 2.49 Å)", "O10 and O11": "1 Re at 1.88 to 1.93 Å and 3 Mn (2 at 2.10 to 2.22 and 1 at 2.46 to 2.57 Å)"}, "shortest_distances_of_other_pairs_Å": {"Mn–Mn": 3.04, "Mn–Re": 3.07}, "lowest_mixture_of_other_formulas": [{"formula": "Mn3O4", "space_group": "I4_1/amd", "share_of_atoms": 0.7, "formation_energy_eV_per_atom": -2.061}, {"formula": "ReO2", "space_group": "Pbcn", "share_of_atoms": 0.3, "formation_energy_eV_per_atom": -1.743, "structure_is_from": "the Materials Project"}], "energy_above_that_mixture_meV_per_atom": 31}, "measured": ["The measured ordered moment of its Mn atoms is 4.5 μB, the largest, on the perovskite's A sites, at 10 K, by neutron diffraction, on a powder, for the crystal whose published structure has space group P2_1/c (Arévalo-López et al., 2016). The order that was measured isn't listed here, so this moment says nothing for or against the calculated order.", "The measured Néel temperature of its Mn atoms is 109 K, by magnetic susceptibility, on a polycrystal, for the crystal whose published structure has space group P2_1/c (Arévalo-López et al., 2016).", "An ordered moment that is measured by neutrons includes the orbital part, and in an antiferromagnet is lowered by zero-point fluctuations of the spins, while a calculated one is the spin within a sphere."], "notes_on_the_results": {"notes": ["The states at the Fermi level are averaged over about 0.1 eV. Its bands overlap so little that this average may be what gives it most of them, so they and the Sommerfeld coefficient are only rough.", "The crystal's relaxation began in space group P2_1/c with 20 atoms in the primitive cell, and didn't keep that symmetry.", "Through its 6 to 8 O, each Mn shares faces with 1 to 2 Mn and 0 to 1 Re, edges with 2 to 5 Mn and 0 to 3 Re, and corners with 3 to 9 Mn and 1 to 6 Re. Through its 6 O, Re1 shares a face with 1 Mn, edges with 4 Mn, and corners with 9 Mn. Through its 6 O, Re2 shares a face with 1 Mn, edges with 5 Mn, and corners with 8 Mn.", "Another structure of this formula, one from the Materials Project in space group P2_1/c, lies 3 meV per atom below the crystal, which counts as a tie, and has nearly the same volume.", "The magnetic order is undecided, since the lowest states are too close to rank with confidence.", "Occupations of the d shells' natural orbitals, out of 1 for each spin, with U = 1.7 eV on Mn: Mn5, majority 1.00, 0.99 × 2, 0.97, 0.95 and minority 0.11, 0.09, 0.05, 0.04, 0.03; Mn6, majority 0.99 × 3, 0.97, 0.95 and minority 0.11, 0.09, 0.05, 0.03 × 2; Mn2, majority 1.00 × 2, 0.99, 0.98 × 2 and minority 0.09, 0.08, 0.05, 0.04, 0.03; Mn1, majority 1.00 × 2, 0.99, 0.98, 0.97 and minority 0.09, 0.08, 0.04, 0.03 × 2. Other sites are left out.", "The electrons with a U may settle in several states, and this is the lowest that a search found in this cell.", "Any gap is under 0.05 eV, as the valence and conduction bands touch or nearly do. They are at most 0.03 eV apart.", "With spin–orbit coupling it has no gap, as the valence and conduction bands, of both spins together, touch.", "The crystal comes out as a metal with its U, which suits insulators: a U favours moments, and an order of charges or orbitals that would open a gap can be missed."]}, "run_times": {"relaxation_and_ground_state": ["r²SCAN+U single point, 4 runs (20 atoms, spin-polarised): from 19 s to 33 s (both of those: 36 k-points) on 4 vCPUs (AMD EPYC), summing to 90 s.", "r²SCAN+U single point, 64 runs (spin-polarised): from 11 s (20 atoms, 126 k-points, light settings) to 1.7 min (20 atoms, 392 k-points) on 16 vCPUs, summing to 28 min.", "r²SCAN+U search for the lowest filling of the orbitals, 3 runs (20 atoms, 12 k-points, spin-polarised, light settings): 25 s to 2.5 min each on 4 vCPUs (AMD EPYC), summing to 4.2 min.", "r²SCAN+U relaxation, 5 runs (20 atoms, spin-polarised): from 45 s (90 k-points, 9 steps) to 3.4 min (192 k-points, 10 steps) on 16 vCPUs (AMD EPYC), summing to 9.2 min.", "r²SCAN+U single point with band energies, 5 runs (20 atoms, 392 k-points, spin-polarised): from 79 s (bands at 37 k-points) to 3.0 min (bands at 513 k-points) on 16 vCPUs (AMD EPYC), summing to 9.1 min.", "r²SCAN+U single point with density of states (20 atoms, 96 k-points, 768-point k-mesh for the density of states, spin-polarised): 2.5 min on 16 vCPUs (AMD EPYC).", "r²SCAN+U+SOC single point with density of states (20 atoms, 96 k-points, 768-point k-mesh for the density of states): 25 min on 16 vCPUs (AMD EPYC).", "r²SCAN+U+SOC single point with band energies (20 atoms, 96 k-points, bands at 19 k-points): 13 min on 16 vCPUs (Intel Xeon).", "Together these used 23 vCPU-hours."]}}